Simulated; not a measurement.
{"material": "amorphous SiO₂/largely crystalline HfO₂ with an oxide layer of 75% Pb and 25% V", "family": "dipole layers between amorphous silica and largely crystalline hafnia", "design": {"dopant": "Pb", "codopant": "V", "share": 25}, "added_cations_1e14_per_cm2": {"Pb": 5.44, "V": 1.81}, "method": "Learned potentials made this structure. NEP89 quenched the two films, and PET-MAD relaxed them, and then, with every mass set to 25 u, melted the middle of the stack at 5000 K, held it at 3200 K for 4.5 ps, cooled it to 1400 K in 9 ps and then to 100 K, and relaxed it. r²SCAN at 500 eV (PAW, Γ point, dipole correction) then relaxed it for up to 12 steps, towards 0.12 eV/Å. Atoms tagged 0 stayed where the potentials put them, and those tagged 2 moved as one body. The undoped stacks' and crystalline oxides' values were calculated beforehand in the DFT code, with the same PAW files. A threshold shift is the vacuum step of a blank, which is the same stack with a layer of HfO₂, less this stack's.", "check_against_measurements": "This method missed its check: for six elements, differences between mean shifts were 0.32 V off, where 0.25 was allowed and predicting no change gives 0.44. That supports a large change's direction, and not its size. The other quantities are unchecked. No measured shift was compared for Pb. No measured shift was compared for V.", "limits": "There is no silicon channel, gate metal or fixed charge, and the layer was put at the interface by hand. The potentials have no explicit long-range electrostatics. PET-MAD's energies favour large dipoles more than r²SCAN's do, so it probably exaggerates differences between layers. The slab's free faces can set its gap. The melt's height is fixed by an assumed volume for each oxide, which the added thickness mostly repeats.", "note": "This is one small glass. Its step scatters from glass to glass by 0.6 to 1.2 V, depending on the layer, so only the mean of many is a prediction. A state's shares are as the DFT code divides it among the atoms, and another division would give other shares.", "zero_of_the_shifts": "The blank only adds HfO₂ to HfO₂, which should shift nothing, yet its vacuum step lies 0.26 ± 0.05 V from that of the stack with no layer, for an unknown cause. So the zero of these shifts is unsure by about that much, and those from the blank were mostly more negative than the measured ones.", "threshold_shift_of_all_cells_V": {"mean": -0.784, "standard_error": 0.07, "cells": 127, "mean_from_the_stack_with_no_layer": -0.523}, "r2SCAN": {"vacuum_step_hafnia_less_silica_eV": -0.51, "slab_gap_eV": 2.358, "highest_filled_state_shares": {"O": 0.73, "Si": 0.01, "Hf": 0.04, "Pb": 0.23, "V": 0.0}, "lowest_empty_state_shares": {"O": 0.21, "Si": 0.0, "Hf": 0.02, "Pb": 0.05, "V": 0.72}, "threshold_shift_V": -0.458, "largest_force_left_eV_per_angstrom": 0.07, "dopants": {"Pb": {"effective_coordination_number": 3.74, "oxygen_bond_angstrom": 2.359, "share_of_its_oxygens_on_Si": 0.33, "share_of_its_oxygens_on_Hf": 0.56}, "V": {"effective_coordination_number": 3.91, "oxygen_bond_angstrom": 1.734, "share_of_its_oxygens_on_Si": 0.0, "share_of_its_oxygens_on_Hf": 0.78}}, "Si_O_Si_bridges": 46, "oxygens_on_one_Si": 4, "O_O_bonds": 0}, "structure_from_the_learned_potentials": {"cell_angstrom": [10.5, 10.5, 30.0], "elements": "O O O Si O O Si O O Si Si Si O O Si Si O Si O Si O Si Si Si O O Si O Si O O O Si Si O O Si O O Si O O Si O O O O O O O O O O Si O Si Si O O Si O O O O O O O O Si O O O O Hf Hf O O O O O O O O Hf Hf O O Hf O O O Hf O O O O Hf Hf O O O O Hf O Hf O O O Hf O Hf Hf O O O O O Hf Hf Hf O O O Hf Hf O O Hf O Hf O O O Hf O Hf O O O O Hf O Hf O O Pb O Pb O O O O O V Pb V O O Pb Pb O Pb O", "tags": "0110111100111100010000100000110111010111101111010000110011100111100010102121122122212112121111111122221112222122121112211221221112222211211222111111111111111111111", "positions_angstrom": [[9.99, 1.163, 5.482], [6.872, 1.123, 11.012], [3.905, 8.606, 13.962], [6.334, 0.602, 7.272], [10.18, 8.137, 9.431], [8.719, 5.091, 12.192], [7.928, 3.645, 12.05], [0.356, 9.463, 11.43], [8.33, 4.993, 7.975], [7.31, 4.896, 9.239], [0.046, 1.872, 9.439], [4.205, 9.02, 9.777], [8.235, 9.466, 10.637], [0.066, 3.103, 10.503], [10.016, 8.405, 7.863], [2.273, 7.023, 7.092], [2.165, 5.665, 6.194], [7.917, 6.406, 11.631], [5.89, 4.426, 8.558], [10.462, 2.546, 6.271], [2.137, 4.033, 8.264], [7.879, 7.685, 6.049], [3.879, 3.776, 11.478], [8.198, 4.75, 6.358], [9.816, 9.944, 7.362], [5.176, 10.099, 6.72], [4.969, 8.501, 6.942], [7.59, 0.715, 6.254], [5.282, 0.95, 11.202], [7.463, 6.285, 10.071], [8.616, 7.689, 7.486], [4.796, 2.475, 11.316], [1.013, 3.977, 11.497], [9.6, 8.652, 10.842], [2.608, 6.528, 8.617], [7.564, 3.742, 10.432], [9.007, 10.452, 6.037], [2.408, 3.157, 11.712], [3.833, 4.693, 10.144], [7.814, 0.359, 9.968], [2.671, 10.192, 12.023], [3.49, 7.952, 6.498], [5.733, 5.306, 13.295], [9.082, 7.506, 11.863], [9.123, 1.195, 9.697], [5.094, 0.105, 12.583], [8.546, 9.016, 5.285], [0.532, 4.211, 13.001], [6.987, 0.029, 8.637], [0.841, 7.789, 7.141], [8.214, 6.169, 5.515], [1.482, 3.083, 5.911], [2.562, 9.153, 9.622], [4.002, 9.338, 12.581], [6.249, 7.796, 6.204], [5.566, 3.624, 7.159], [2.474, 5.151, 9.408], [6.562, 6.506, 12.512], [1.253, 0.872, 9.882], [2.477, 4.132, 6.679], [10.492, 2.224, 7.854], [8.634, 2.418, 12.812], [4.448, 8.393, 11.263], [4.672, 0.106, 9.942], [6.641, 3.937, 13.068], [5.664, 2.043, 7.472], [4.088, 3.887, 6.531], [4.992, 8.235, 8.531], [1.716, 10.051, 10.719], [6.736, 4.058, 6.111], [1.348, 5.295, 10.581], [9.41, 3.754, 5.928], [3.6, 0.422, 22.701], [8.998, 0.413, 20.684], [2.188, 5.679, 23.186], [3.24, 4.594, 16.164], [4.797, 8.885, 20.215], [8.809, 2.18, 24.666], [8.81, 9.176, 24.667], [2.464, 5.651, 21.089], [1.073, 0.429, 22.901], [6.324, 3.93, 22.901], [0.751, 9.18, 24.713], [8.873, 3.566, 17.386], [10.104, 0.428, 24.293], [4.619, 2.16, 16.921], [2.271, 7.753, 18.741], [2.189, 9.178, 23.186], [2.046, 2.358, 17.027], [8.81, 5.68, 24.668], [10.024, 1.629, 17.883], [8.825, 3.706, 20.614], [7.706, 2.13, 21.162], [7.725, 0.484, 19.06], [8.001, 5.598, 20.957], [5.037, 0.285, 18.674], [3.345, 7.47, 20.512], [5.974, 2.17, 18.553], [8.852, 7.423, 22.708], [3.559, 9.176, 24.659], [8.852, 0.424, 22.71], [0.75, 2.18, 24.714], [8.866, 0.104, 17.166], [4.885, 5.869, 20.259], [8.876, 7.58, 20.58], [6.325, 0.431, 22.9], [3.599, 3.926, 22.703], [1.071, 3.929, 22.898], [4.852, 7.429, 24.288], [7.411, 3.66, 19.114], [7.44, 9.18, 23.194], [2.187, 2.18, 23.185], [7.522, 9.244, 21.03], [5.998, 2.179, 24.714], [7.221, 9.341, 17.187], [7.381, 7.448, 19.213], [5.53, 6.837, 17.444], [4.852, 0.428, 24.286], [10.104, 3.928, 24.292], [1.083, 2.327, 19.153], [2.404, 2.232, 21.012], [1.074, 7.428, 22.9], [6.325, 7.43, 22.902], [3.765, 4.056, 20.517], [4.852, 3.928, 24.287], [5.999, 5.678, 24.715], [2.473, 9.228, 21.131], [6.476, 9.294, 19.135], [8.923, 0.569, 15.227], [7.439, 2.18, 23.192], [3.557, 2.177, 24.656], [3.559, 5.68, 24.658], [0.752, 5.678, 24.712], [10.104, 7.428, 24.292], [10.282, 9.162, 17.508], [6.395, 5.642, 18.84], [3.601, 7.424, 22.701], [4.873, 2.213, 20.343], [7.458, 2.117, 16.953], [8.849, 3.927, 22.71], [7.439, 5.68, 23.194], [5.999, 9.181, 24.714], [3.647, 0.405, 20.498], [10.009, 9.252, 20.458], [10.085, 3.952, 18.991], [3.783, 6.912, 15.791], [2.496, 3.855, 18.931], [0.022, 2.024, 14.188], [7.856, 5.317, 17.261], [10.228, 2.017, 20.644], [5.542, 5.803, 14.795], [9.713, 3.723, 15.545], [0.738, 6.727, 16.718], [3.374, 3.446, 17.301], [3.263, 0.244, 17.044], [0.634, 7.678, 18.062], [10.182, 6.846, 19.226], [4.952, 4.024, 18.482], [7.028, 1.586, 14.598], [10.183, 5.622, 14.488], [2.311, 0.632, 19.017], [7.264, 7.174, 16.052], [4.321, 4.813, 12.649]]}, "structure_after_r2SCAN": {"cell_angstrom": [10.5, 10.5, 30.0], "elements": "O O O Si O O Si O O Si Si Si O O Si Si O Si O Si O Si Si Si O O Si O Si O O O Si Si O O Si O O Si O O Si O O O O O O O O O O Si O Si Si O O Si O O O O O O O O Si O O O O Hf Hf O O O O O O O O Hf Hf O O Hf O O O Hf O O O O Hf Hf O O O O Hf O Hf O O O Hf O Hf Hf O O O O O Hf Hf Hf O O O Hf Hf O O Hf O Hf O O O Hf O Hf O O O O Hf O Hf O O Pb O Pb O O O O O V Pb V O O Pb Pb O Pb O", "tags": "0110111100111100010000100000110111010111101111010000110011100111100010102121122122212112121111111122221112222122121112211221221112222211211222111111111111111111111", "positions_angstrom": [[9.99, 1.163, 5.482], [6.857, 1.112, 10.989], [3.924, 8.627, 13.93], [6.334, 0.602, 7.272], [10.172, 8.134, 9.428], [8.717, 5.088, 12.12], [7.94, 3.64, 11.989], [0.339, 9.46, 11.417], [8.33, 4.993, 7.975], [7.31, 4.896, 9.239], [0.043, 1.858, 9.429], [4.188, 9.015, 9.758], [8.217, 9.454, 10.634], [0.061, 3.107, 10.455], [10.016, 8.405, 7.863], [2.273, 7.023, 7.092], [2.165, 5.665, 6.194], [7.899, 6.403, 11.604], [5.89, 4.426, 8.558], [10.462, 2.546, 6.271], [2.137, 4.033, 8.264], [7.879, 7.685, 6.049], [3.872, 3.761, 11.416], [8.198, 4.75, 6.358], [9.816, 9.944, 7.362], [5.176, 10.099, 6.72], [4.969, 8.501, 6.942], [7.59, 0.715, 6.254], [5.262, 0.95, 11.136], [7.44, 6.294, 10.048], [8.616, 7.689, 7.486], [4.798, 2.475, 11.225], [1.016, 3.973, 11.441], [9.585, 8.648, 10.837], [2.608, 6.528, 8.617], [7.573, 3.725, 10.378], [9.007, 10.452, 6.037], [2.403, 3.134, 11.613], [3.843, 4.709, 10.108], [7.816, 0.35, 9.965], [2.646, 10.169, 12.006], [3.49, 7.952, 6.498], [5.712, 5.263, 13.243], [9.064, 7.499, 11.848], [9.132, 1.165, 9.691], [5.056, 0.12, 12.518], [8.546, 9.016, 5.285], [0.557, 4.218, 12.935], [6.987, 0.029, 8.637], [0.841, 7.789, 7.141], [8.214, 6.169, 5.515], [1.482, 3.083, 5.911], [2.546, 9.131, 9.609], [3.994, 9.342, 12.543], [6.249, 7.796, 6.204], [5.566, 3.624, 7.159], [2.475, 5.153, 9.396], [6.547, 6.482, 12.485], [1.252, 0.858, 9.861], [2.477, 4.132, 6.679], [10.492, 2.224, 7.854], [8.66, 2.398, 12.675], [4.446, 8.394, 11.239], [4.645, 0.103, 9.888], [6.647, 3.919, 12.998], [5.664, 2.043, 7.472], [4.088, 3.887, 6.531], [4.992, 8.235, 8.531], [1.699, 10.036, 10.7], [6.736, 4.058, 6.111], [1.343, 5.303, 10.549], [9.41, 3.754, 5.928], [3.434, 0.432, 22.217], [8.801, 0.452, 20.199], [2.021, 5.688, 22.702], [3.072, 4.587, 15.7], [4.655, 8.89, 19.788], [8.642, 2.19, 24.182], [8.644, 9.186, 24.183], [2.3, 5.66, 20.598], [0.906, 0.439, 22.417], [6.157, 3.94, 22.417], [0.584, 9.189, 24.229], [8.679, 3.556, 16.993], [9.938, 0.438, 23.809], [4.417, 2.155, 16.473], [2.208, 7.773, 18.25], [2.022, 9.188, 22.702], [1.834, 2.368, 16.563], [8.643, 5.69, 24.184], [9.847, 1.567, 17.527], [8.662, 3.71, 20.16], [7.526, 2.139, 20.682], [7.516, 0.475, 18.592], [7.769, 5.613, 20.431], [4.853, 0.263, 18.2], [3.224, 7.464, 20.069], [5.788, 2.16, 18.09], [8.685, 7.433, 22.224], [3.392, 9.186, 24.175], [8.686, 0.434, 22.226], [0.583, 2.189, 24.23], [8.792, 0.005, 16.789], [4.749, 5.863, 19.852], [8.773, 7.627, 20.116], [6.158, 0.441, 22.416], [3.432, 3.936, 22.219], [0.904, 3.938, 22.414], [4.685, 7.438, 23.804], [7.234, 3.642, 18.691], [7.274, 9.189, 22.71], [2.02, 2.189, 22.701], [7.367, 9.246, 20.56], [5.831, 2.189, 24.23], [7.078, 9.376, 16.706], [7.356, 7.478, 18.717], [5.426, 7.016, 17.209], [4.685, 0.437, 23.802], [9.938, 3.938, 23.808], [0.925, 2.331, 18.733], [2.224, 2.25, 20.529], [0.907, 7.438, 22.416], [6.158, 7.44, 22.418], [3.608, 4.059, 20.036], [4.685, 3.938, 23.803], [5.832, 5.688, 24.231], [2.305, 9.219, 20.642], [6.302, 9.254, 18.644], [8.908, 0.52, 14.901], [7.272, 2.19, 22.708], [3.39, 2.186, 24.172], [3.392, 5.69, 24.174], [0.585, 5.687, 24.228], [9.937, 7.438, 23.808], [10.19, 9.034, 17.018], [6.319, 5.652, 18.509], [3.434, 7.434, 22.217], [4.69, 2.208, 19.867], [7.273, 2.137, 16.51], [8.682, 3.937, 22.226], [7.273, 5.689, 22.71], [5.832, 9.191, 24.23], [3.484, 0.379, 20.007], [9.826, 9.313, 19.864], [9.931, 3.952, 18.56], [3.661, 6.92, 15.677], [2.328, 3.868, 18.457], [0.052, 2.037, 14.074], [7.703, 5.324, 16.88], [10.056, 2.035, 20.227], [5.479, 5.772, 14.724], [9.632, 3.753, 15.263], [0.701, 6.568, 16.382], [3.187, 3.444, 16.842], [3.066, 0.243, 16.547], [0.558, 7.608, 17.661], [10.148, 6.812, 18.874], [4.796, 4.051, 18.023], [6.964, 1.451, 14.276], [10.16, 5.7, 14.326], [2.141, 0.631, 18.547], [7.158, 7.201, 15.685], [4.308, 4.774, 12.596]]}, "run_times": ["melt and quench of 2 cells with the learned potential PET-MAD, 64 runs (163 atoms): 3,244 to 5,828 s each on 4 vCPUs (AMD EPYC, Intel Xeon).", "r²SCAN relaxation, 127 runs (163 atoms): 108 to 819 s each on 16 vCPUs (AMD EPYC, Intel Xeon).", "HSE06 single point, 4 runs (163 atoms): 756 to 891 s each on 16 vCPUs (AMD EPYC)."]}